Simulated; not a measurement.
{"formula": "CsNaMnCl4", "space_group": "P2_1/m", "property": "Bader charges", "method": {"name": "r²SCAN+U+rVV10 (U = 1.7 eV on Mn), with Bader's analysis of the density", "program": "our DFT code", "known_error": "In our tests on over 100 crystals, our DFT code's and VASP's mean charges of an element differed by 0.01 e in the median, and by about 0.3 e at most, in perchlorates, where our DFT code's match a calculation with all the electrons."}, "notes": ["A Bader charge is not an oxidation state: in a salt it's usually smaller, and in an alloy it also counts how the atoms share the space.", "Our own script averages the atoms' charges, and gives any maximum of the density on a bond between two like atoms of a non-metal or metalloid to those atoms.", "The remaining notes are on the crystal's structure and ground state.", "In our tests on five chlorides and bromides, the gap in r²SCAN with a U was up to 1.5 eV too narrow.", "r²SCAN+U+rVV10 can choose the wrong magnetic order, or give one to a crystal that really has none."], "structure": {"cell": {"a": 6.64, "b": 7.047, "c": 9.236, "beta": 108.45}, "sites": [["Cs", "2e", 0.2557, 0.25, 0.4431], ["Na", "2e", 0.3046, 0.25, 0.9624], ["Mn", "2e", 0.7269, 0.25, 0.8313], ["Cl", "2e", 0.8814, 0.25, 0.6347], ["Cl", "2e", 0.974, 0.25, 0.0748], ["Cl", "4f", 0.4777, -0.0022, 0.7933]], "relaxed_in": "r²SCAN+U+rVV10 (U = 1.7 eV on Mn)", "starting_structure": "a calculated one from the Alexandria database"}, "values": {"mean_charges_e": {"Cs": 0.88, "Na": 0.89, "Mn": 1.38, "Cl": -0.79}, "mean_basin_volumes_Å3": {"Cs": 38.0, "Na": 10.0, "Mn": 13.4, "Cl": 35.3}}, "ground_state": {"method": "r²SCAN+U+rVV10", "program": "our DFT code", "energy_above_hull_meV_per_atom": 90, "magnetic_order": "antiferromagnetic"}, "run_times": {"this_property": ["Our DFT code, r²SCAN+U+rVV10 single point with Bader charges (14 atoms, 96 k-points, spin-polarised): 51 s on 16 vCPUs (Intel Xeon)."]}}